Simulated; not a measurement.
{"formula": "CeCo2Cl8", "space_group": "C2/c", "property": "magnetic ground state among collinear orders", "method": {"name": "r²SCAN+U+rVV10 (U = 2.3 eV on Co)", "program": "dft", "known_error": "On oxides and halides with a U in our tests, it told rightly whether a magnet has a net moment or is an antiferromagnet in 158 of 184, missed measured ordered moments by 0.3 μB on average, and gave an order to 10 of 11 that really have none."}, "notes": ["The moments are spins alone, and a site's is that within a sphere whose radius is about 0.4 of its atom's shortest bond.", "A label such as Cl4 counts that element's sites, in the structure's order.", "In our tests on five chlorides and bromides, the gap in r²SCAN with a U was up to 1.5 eV too narrow."], "caution": "Some of these results are doubtful; see the notes after them.", "values": {"magnetic_order": "antiferromagnetic", "kind_of_order_is_decided_in_this_method": false, "net_moment_μB_per_formula_unit": 0.0, "site_moments_μB": {"Co": [2.67, -2.67], "Cl4": [0.03, -0.03], "Cl3": [0.07, -0.07], "Cl1": [0.03, -0.03], "Cl2": [0.07, -0.07]}, "list_of_orders": [{"order": "spins opposed in none of the Co–Co pairs at 3.55 Å, all at 5.02 Å and none at 6.32 Å", "energy_meV_per_magnetic_atom": -0.8}, {"order": "the ground state's order (spins opposed in none of the Co–Co pairs at 3.55 Å, all at 5.02 Å and all at 6.32 Å)", "energy_meV_per_magnetic_atom": -0.6}, {"order": "spins opposed in none of the Co–Co pairs at 3.55 Å, none at 5.02 Å and all at 6.32 Å", "energy_meV_per_magnetic_atom": -0.4}, {"order": "parallel spins", "energy_meV_per_magnetic_atom": 0}, {"order": "spins opposed in all of the Co–Co pairs at 3.55 Å, none at 5.02 Å and none at 6.32 Å", "energy_meV_per_magnetic_atom": 2.0}]}, "structure": {"cell": {"a": 15.549, "b": 6.264, "c": 13.399, "beta": 128.86}, "sites": [["Ce", "4e", 0, -0.2487, 0.25], ["Co", "8f", 0.001, 0.2503, 0.4381], ["Cl", "8f", 0.1258, 0.446, 0.2684], ["Cl", "8f", 0.1075, 0.0719, 0.6503], ["Cl", "8f", 0.1086, 0.574, 0.5079], ["Cl", "8f", 0.1272, 0.0562, 0.415]], "relaxed_in": "r²SCAN+U+rVV10 (U = 2.3 eV on Co)", "starting_structure": "a calculated one from the Alexandria database"}, "ground_state": {"method": "r²SCAN+U+rVV10", "program": "dft", "energy_above_hull_meV_per_atom": 48}, "notes_on_the_results": {"notes": ["By their coarse meshes of k-points, the list's energies can be several meV off.", "The crystal's relaxation moved far from the starting structure.", "The magnetic order is undecided, since the lowest states are too close to rank with confidence. One of them has a net moment of 6.0 μB per formula unit, and the values are for another. Spins are parallel out to 3.55 Å, and opposed in all of the Co–Co pairs at 5.02 Å and in none at 6.26 Å. The spins form (001) layers 1.3 to 3.9 Å apart, two up and two down.", "This is the lowest state found from 17 collinear starts. The list's distances and energies, per Co, are from rougher runs with fewer k-points, on the structure relaxed from parallel spins. With the full k-points, and relaxed only where that promised a gain, this state lies 0.6 meV per Co below parallel spins. Relaxing this order promised next to no gain, so its structure is the one to which the parallel start relaxed. The order that is lowest in the list has no final run to set against this one, so the pattern of the opposed spins is in doubt. The list leaves out further states, from +0.8 up.", "The electrons with a U may settle in several states, and this is the lowest that a search found in this cell."]}}